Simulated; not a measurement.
{"formula": "ErMoO4F", "space_group": "P2_1/c", "property": "point defect", "of": {"defect": "S on F's site"}, "method": {"name": "r²SCAN supercell at one k-point, searched from several starting structures in PBEsol, relaxed in VASP, given its energies by single points in our DFT code, corrected for its size, and set against HSE06's band edges", "program": "VASP 6.6.1 for the supercells' structures, with our DFT code for their energies, our DFT code for the band edges and the permittivity, and pydefect 0.10.1 for the correction", "known_error": "Twenty-four acceptors' levels were 0.26 eV from measured ones on average, and mostly too deep; formation energies were 0.5 eV off for Schottky and Frenkel pairs, nearly all in halides, and a like calculation of neutral oxygen vacancies was 0.8 eV off. All those tests but the oxygen vacancies' had VASP's energies for the supercells, and not our DFT code's. The cells weren't relaxed again in our DFT code, which would usually change the energies only slightly. A capture's relaxation and emission peak are more sensitive to that."}, "notes": ["Charges from +3 to −1 were calculated, in a supercell of 84 atoms whose images lie 9.8 Å apart. There, at one mean-value k-point, away from Γ, VASP relaxed 16 defect structures with PBEsol, and then, with r²SCAN, the best at each charge that the defect held. A relaxation stops, often at its first step in the second functional, once it is predicted to gain under 4 meV more in the first or 8 meV in the second, and that gain is counted. One that runs out of steps may have up to 50 meV left. The size correction (after Kumagai and Oba) uses a static permittivity of 8.9 to 11.6 by axis.", "Aligned by the mean electrostatic potential, HSE06's valence-band top lies 0.72 eV below r²SCAN's, and its conduction-band bottom 0.38 eV above r²SCAN's, whose gap is 4.14 eV with the supercell's settings. The 4f electrons of Er are held in the core, so any band edge, level or trapping that they would bring is left out. Unless it is said below, a deep level stays put while those edges move, so its depth changes by that edge's shift.", "No charge more positive than +3 was calculated, though it may reach one, so a level may be missing, and the formation energy too high. Only the nearest neighbours are listed, so longer bonds may be left out. In such a compound of Mo, HSE06's gap may be too wide as well as too narrow, and the levels' depths err with it. The edges' error also passes into the formation energies of charged states, and of those with a shallow or localised carrier.", "The remaining notes are on the crystal's structure and ground state.", "Er is calculated as trivalent, with its 4f electrons held in the core, so their moment and levels are left out. Its PAW file is pslibrary's, regenerated with an added f projector that was set by agreement with VASP.", "The gap in r²SCAN is usually too narrow, but the 4f levels that are left out, above all Pr's and Tb's, can really lie inside a wide gap, and make the real one narrower still."], "structure": {"cell": {"a": 5.161, "b": 12.183, "c": 6.587, "beta": 113.22}, "sites": [["Er", "4e", 0.1388, 0.0506, 0.3006], ["Mo", "4e", 0.4221, 0.1437, 0.871], ["O", "4e", 0.1905, 0.0651, 0.9625], ["O", "4e", 0.2602, 0.6536, 0.4039], ["O", "4e", 0.3081, 0.2219, 0.2945], ["O", "4e", 0.4976, 0.069, 0.6628], ["F", "4e", 0.0427, 0.5984, 0.9623]], "relaxed_in": "r²SCAN", "starting_structure": "a calculated one from the Materials Project"}, "values": {"host_band_gap_eV": 5.24, "stable_charges": null, "transition_levels": [{"charges": "+3/+1", "above_valence_band_eV": 2.36, "below_conduction_band_eV": 2.87}, {"charges": "+1/-1", "above_valence_band_eV": null, "below_conduction_band_eV": null}], "formation_energy_with_fermi_level_at_valence_band_top_eV": {"+3": null, "+2": -2.81, "+1": null, "0": 2.6, "-1": 5.7}, "formation_energy_with_fermi_level_in_mid_gap_eV": 2.09, "growth_for_these_energies": {"favours_the_defect": "most", "chemical_potentials_from_elements_at_0_K_eV": {"S": -0.21, "F": -3.73}, "in_equilibrium_with": ["solid Er₂Mo₃O₁₂ (structure by analogy)", "solid MoS₂ from the Materials Project", "solid Er₂MoO₆ from the Materials Project", "solid Er(SO₄)F (structure by analogy)"]}, "capture_of_a_carrier": {"charge_before": -1, "captures": "hole", "zero_phonon_line_eV": 3.11, "relaxation_energy_eV": 1.15, "mean_phonon_energy_meV": 46, "huang_rhys_factor": 25.2, "classical_barrier_to_nonradiative_capture_eV": 0.84, "emission_peak_if_radiative_eV": 1.96, "emission_width_at_300_K_eV": 0.64}}, "ground_state": {"method": "r²SCAN", "program": "our DFT code", "energy_above_hull_meV_per_atom": 0, "magnetic_order_without_4f_moments": "none"}, "notes_on_the_results": {"notes": ["The formation energies and levels are from single points in our DFT code with r²SCAN, at the same k-point, on the structures that VASP relaxed: the perfect cell's and the defect's at charges of +3, +2, +1, 0 and −1. The elements' energies are our DFT code's too, as the chemical potentials are. The structures, the spins, the orbitals that decide which states count and the relaxation that follows a capture are VASP's. So are r²SCAN's own gap and band edges above, and the energy by which the perfect crystal traps a carrier, which therefore compares only roughly with the energies here. Our DFT code holds the 4f electrons of Er in the core too, with an f projector that was set by agreement with VASP.", "The level (+3/+1) takes more than one electron at once, but there the charge +2 lies 0.08 eV higher, so near that a negative U isn't shown. A charge between +1 and −1 may be stable too.", "At a charge of −1, it has 1 Mo at 2.54 Å, 2 Er at 2.55 to 2.64 Å, 6 O at 2.88 to 2.96 Å and 1 F at 3.05 Å, where F had 2 Er at 2.19 to 2.26 Å, 1 F at 2.52 Å, 1 Mo at 2.59 Å and 5 O at 2.60 to 2.92 Å, and lies 0.6 Å off the site. At a charge of +1, it has 1 O at 1.66 Å, where F had 2 Er at 2.19 to 2.26 Å, 1 F at 2.52 Å, 1 Mo at 2.59 Å and 2 O at 2.60 Å (of which 2 Er are now 2.64 to 3.49 Å away, 1 Mo is now 3.50 Å away, 2 O are now 3.47 to 3.54 Å away and 1 F is now 3.25 Å away), and lies 1.3 Å off the site. At a charge of +3, it has 2 O at 1.58 to 1.63 Å, where F had 2 Er at 2.19 to 2.26 Å, 1 F at 2.52 Å, 1 Mo at 2.59 Å and 2 O at 2.60 Å (of which 2 Er are now 2.90 to 3.43 Å away, 1 Mo is now 3.65 Å away, 2 O are now 3.49 to 3.72 Å away and 1 F is now 3.06 Å away), and lies 1.4 Å off the site, and one O atom has moved 1.1 Å towards the defect's site.", "At a charge of −1 the defect can capture a hole from the valence-band top, which frees 3.11 eV. The atoms then move, by 3.3 amu^½ Å in mass-weighted distance, and give 1.15 eV to phonons, so the emission peaks at 1.96 eV. Of that relaxation, 0.33 eV is the correction for the cell's size, mostly for the ions' polarisation beyond it. The motion and its forces are only those within the cell. By the forces that set off that motion, the phonons' mean energy is 46 meV, and so the Huang–Rhys factor is 25. That makes the band 0.54 eV wide at half its height in the cold, and 0.64 eV at 300 K. The two states' parabolas cross 0.84 eV up, which is the classical barrier to capture without light. Any error in HSE06's gap passes into these energies. This capture is at the level (0/−1), 3.11 eV above the valence-band top and 2.13 eV below the conduction-band bottom. That isn't among the levels above, since the state at a charge of 0 didn't come out stable. In that state, with one unpaired electron and 66% of the atoms' spin on one S, it has 7 O at 2.61 to 3.10 Å, 2 Er at 2.64 to 2.75 Å, 1 Mo at 2.86 Å and 1 F at 3.07 Å, where F had 2 Er at 2.19 to 2.26 Å, 1 F at 2.52 Å, 1 Mo at 2.59 Å and 5 O at 2.60 to 2.92 Å, and lies 0.7 Å off the site. Stiff modes rule the phonons' mean energy, so the Huang–Rhys factor is a lower bound. The hole is taken from its band's edge, though by this method it first traps itself in this crystal, by 0.66 eV, which would lower the zero-phonon line by as much. In our tests in GaN, this method's emission peaks were 0.15 to 0.9 eV too low.", "F₂ and O₂ are taken as no richer than at 1000 K and 1 bar, and all else is at 0 K. With the Fermi level near enough to the valence-band top its energy is below zero, so it would form until it had pushed the Fermi level back.", "With two or more holes, this defect may have a lower structure than the search found, since the atoms around it can then bond or move in more ways than were tried. So the values that this is likeliest to change aren't given, and the others are for the structures that were found."]}, "run_times": {"this_property": ["Our DFT code, r²SCAN single point (28 atoms, 24 k-points): 15 s on 4 vCPUs (AMD EPYC).", "Our DFT code, HSE06 single point with band energies (28 atoms, 18 k-points, bands at 3 k-points): 3.5 min on 16 vCPUs (AMD EPYC).", "Our DFT code, r²SCAN single point with band energies (28 atoms, 48 k-points, bands at 4 k-points): 10 s on 16 vCPUs (AMD EPYC).", "Our DFT code, r²SCAN DFPT Γ-point phonons, permittivity and Born charges with their ground state (28 atoms, 24 k-points): 32 min on 16 vCPUs (Intel Xeon).", "pydefect, finite-size charge corrections, 18 runs: 2 to 4 s each on 4 vCPUs (AMD EPYC), summing to 45 s.", "Our DFT code, r²SCAN single point, 6 runs (84 atoms, 1 k-point): from 12 s to 65 s (spin-polarised, charged cell) on 16 vCPUs (Intel Xeon), summing to 2.3 min.", "Its runs, timed or not, include those on the perfect crystal, and any on an element, but not those behind its hull of competing phases."]}}